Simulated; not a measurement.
{"material": "amorphous Ge₃₇Se₆₃", "nominal_atomic_percent": {"Ge": 37.0, "Se": 63.0}, "how_its_cells_were_made": "A learned potential (a NEP) cooled 6 melts of about 100 atoms (starting temperature 1200 K) at 0.7 K/ps, under 0.3 GPa, and another, PET-MAD, annealed them. VASP, in r²SCAN+rVV10 without spin, then relaxed each glass's atoms and volume at 0 K. The melts were cooled under a load, which was chosen to bring six trial glasses near their measured densities. So fast a quench leaves more disorder than a real glass has, and the composition may really crystallise or unmix.", "cells": 6, "density": {"method": "The volume that VASP's r²SCAN+rVV10 gave after the learned potential's quench.", "known_error": "It was about 4% under the measured density in 32 chalcogenide glasses and films.", "g_per_cm3": 4.33}, "thermal_conductivity": {"method": "Calculated by the harmonic theory of Allen and Feldman, in r²SCAN+rVV10 without spin, by our plane-wave PAW DFT code. That relaxed each cell's atoms again at its volume, to 0.003 eV/Å, and found its force constants by perturbation theory, at 300 eV and Γ. They were interpolated to 4×4×4 wavevectors, with the long-ranged forces of the Born charges. A mode's diffusivity sums its couplings to the others by the heat flux, and we gave that sum's delta function a Gaussian's standard deviation of 0.41 to 0.42 meV, which is four spacings of the lower half of the modes. The modes have Bose–Einstein statistics, and the structure is frozen at every temperature. Anharmonicity, the long free paths of sound waves, any electrons' heat and a film's interfaces are left out.", "known_error": "It usually reads low, and it failed its check on changes. For about 35 chalcogenide glasses and films at room temperature, it gave a median of about 0.75 of the measured value, and 0.6 to 1.15 for eight in ten. Most bulk selenides read about 0.7, as did Ge₂Sb₂Te₅, the best-measured film, while one laboratory's films and two Te-rich glasses mostly read high. It followed the changes among bulk Ge–Ga–Se glasses, but among like tellurides it did worse than assuming none. Other temperatures are unchecked, and many such glasses soften or crystallise below 600 K.", "numerical_tests": "In tests on about ten chalcogenide cells, another k-point moved the value at 300 K by up to 4%, and the recommended 500 eV by about 1% at most. Leaving out the Born charges' forces lowered it by 2 to 6%. VASP's force constants, with our own sum, gave 7% more in one cell. Twice the atoms moved GeSe₂'s by −1 ± 3%.", "at_300_k_w_per_m_k": 0.167, "its_standard_error_over_the_cells": 0.003, "by_cell_at_300_k_w_per_m_k": {"1": 0.167, "2": 0.166, "3": 0.159, "4": 0.171, "5": 0.18, "6": 0.161}, "thermal_diffusivity_at_300_k_mm2_per_s": 0.126, "by_temperature_w_per_m_k": {"100 K": 0.146, "150 K": 0.157, "200 K": 0.163, "250 K": 0.166, "300 K": 0.167, "400 K": 0.169, "500 K": 0.17, "600 K": 0.17}}, "minimum_thermal_conductivity": {"method": "Cahill and Pohl's formula, for comparison, with the speeds of sound from Voigt's averages of VASP's r²SCAN+rVV10 elastic constants. For those a learned potential proposed how the ions follow a strain.", "known_error": "It reads high. For about 35 chalcogenides, the value at 300 K was a median 1.3 times the measured one, and 1.1 to 2.1 for eight in ten. Such cells' Young's moduli average about 14% under the measured ones, so the speeds are probably a little low.", "longitudinal_and_transverse_speeds_km_per_s": [2.4, 1.31], "at_300_k_w_per_m_k": 0.29, "at_high_temperature_w_per_m_k": 0.29}, "thermodynamics": {"method": "Our harmonic sums over the same r²SCAN+rVV10 modes of our DFT code, at constant volume.", "known_error": "They weren't checked against measurements. They leave out anharmonicity, expansion, the glass transition and the configurational entropy.", "heat_capacity_j_per_g_k": {"100 K": 0.22, "150 K": 0.265, "200 K": 0.288, "250 K": 0.3, "300 K": 0.307, "400 K": 0.315, "500 K": 0.319, "600 K": 0.321}, "vibrational_entropy_at_300_k_j_per_k_and_mole_of_atoms": 39.6, "zero_point_energy_mev_per_atom": 28.1}, "vibrations": {"method": "Our sums over the same harmonic r²SCAN+rVV10 modes and Allen–Feldman diffusivities of our DFT code, with the cells pooled. A participation ratio is 1 where all atoms share a mode's energy equally.", "known_error": "They weren't checked against measurements. In four cells of various glasses, VASP's wavenumbers agreed within about 5 cm⁻¹ (root mean square). So small a cell describes the lowest band poorly, and overstates a localised mode's participation ratio.", "columns": ["per cent of the modes", "their mean diffusivity in mm²/s", "per cent of the conductivity at 300 K", "their mean participation ratio at Γ", "per cent of the infrared intensity at Γ, by the Born charges of every cell"], "by_wavenumber_per_cm": {"0 to 20": [1.9, 0.552, 8.7, 0.41, 0.2], "20 to 40": [7.0, 0.33, 19.3, 0.48, 0.5], "40 to 60": [9.4, 0.228, 18.0, 0.46, 1.2], "60 to 80": [11.1, 0.181, 16.8, 0.47, 1.9], "80 to 100": [11.0, 0.149, 13.5, 0.47, 3.4], "100 to 120": [8.3, 0.107, 7.3, 0.42, 3.7], "120 to 140": [5.0, 0.072, 2.9, 0.31, 3.5], "140 to 160": [3.1, 0.044, 1.1, 0.2, 3.1], "160 to 180": [3.3, 0.023, 0.6, 0.11, 6.4], "180 to 200": [6.6, 0.033, 1.7, 0.18, 8.4], "200 to 220": [6.2, 0.026, 1.3, 0.16, 7.1], "220 to 240": [3.9, 0.019, 0.6, 0.11, 9.5], "240 to 260": [5.0, 0.059, 2.2, 0.19, 21.5], "260 to 280": [5.6, 0.05, 2.1, 0.2, 10.5], "280 to 300": [6.0, 0.048, 2.1, 0.19, 9.8], "300 to 320": [5.5, 0.044, 1.7, 0.17, 7.8], "320 to 340": [1.2, 0.014, 0.1, 0.06, 1.6]}}, "dielectric_response": {"method": "Perturbation theory in r²SCAN+rVV10 by our DFT code, on one shifted k-point, with the ions' part from the harmonic modes at Γ. One soft mode can dominate that part in a cell, so these are medians over every cell.", "known_error": "These weren't checked against measurements, and defect levels in a quenched cell's gap can inflate them. In 99 chalcogenide cells the electronic constant was a median 6% above that of a method in VASP, and the static one 9%. In cells 1, 2 and 4, the program warned that the k-points may be too few for this response.", "electronic_dielectric_constant": 7.21, "static_dielectric_constant": 11.6, "mean_born_charges_e": {"Ge": 2.35, "Se": -1.38}}, "run_times": ["r²SCAN+rVV10 relaxation, perturbation theory with a field and Allen–Feldman sums in our DFT code, 6 runs (100 atoms): 943 to 1,137 s each on 16 vCPUs (AMD EPYC)."]}